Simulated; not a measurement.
{"formula": "BaMo2O2(P2O7)2", "space_group": "P2_1/c", "property": "magnetic ground state among collinear orders", "method": {"name": "r²SCAN+U (U = 2.7 eV on Mo)", "program": "dft", "known_error": "On oxides and halides with a U in our tests, it told rightly whether a magnet has a net moment or is an antiferromagnet in 158 of 184, missed measured ordered moments by 0.3 μB on average, and gave an order to 10 of 11 that really have none. Its competing phases and elements may have used one too. Put on one zero, their energies agreed within 0.13 meV per atom in nine of ten, but about one magnetic run in fifty ended in another state."}, "notes": ["The moments are spins alone, and a site's is that within a sphere whose radius is about 0.4 of its atom's shortest bond. That holds only a third to three quarters of a 4d or 5d ion's spin.", "A label such as O6 counts that element's sites, in the structure's order.", "The gap in r²SCAN+U may be too narrow, but a U on Mo or W can also open a gap in a crystal that is really a metal.", "A U can give moments to a compound with one d electron that really has none, as it does the metal SrVO₃, and VO₂, whose ions really pair."], "caution": "Some of these results are doubtful; see the notes after them.", "structure": {"cell": {"a": 8.039, "b": 7.931, "c": 12.33, "beta": 128.98}, "sites": [["Ba", "2a", 0, 0, 0], ["Mo", "4e", 0.3845, 0.2226, 0.8386], ["P", "4e", 0.0355, 0.6022, 0.2108], ["P", "4e", 0.3455, 0.091, 0.567], ["O", "4e", 0.0889, 0.1437, 0.2361], ["O", "4e", 0.1114, 0.7484, 0.178], ["O", "4e", 0.139, -0.001, 0.4356], ["O", "4e", 0.2052, 0.0279, 0.8113], ["O", "4e", 0.2782, 0.1939, 0.6391], ["O", "4e", 0.3806, 0.6235, 0.5803], ["O", "4e", 0.4245, 0.2118, 0.5124], ["O", "4e", 0.4954, 0.0445, 0.3366]], "relaxed_in": "r²SCAN+U (U = 2.7 eV on Mo)", "starting_structure": "a calculated one from the Materials Project"}, "values": {"magnetic_order": "antiferromagnetic", "kind_of_order_is_decided_in_this_method": true, "net_moment_μB_per_formula_unit": 0.0, "site_moments_μB": {"Mo": [0.43, -0.43], "O6": [0.1, -0.1]}, "list_of_orders": [{"order": "the ground state's order (spins opposed in all of the Mo–Mo pairs at 4.74 Å, none at 5.39 Å, all at 5.42 Å, all at 6.36 Å and all at 7.45 Å)", "energy_meV_per_magnetic_atom": -4.3}, {"order": "spins opposed in all of the Mo–Mo pairs at 4.74 Å, none at 5.39 Å, all at 5.42 Å, none at 6.36 Å and none at 7.45 Å", "energy_meV_per_magnetic_atom": -4.2}, {"order": "spins opposed in none of the Mo–Mo pairs at 4.74 Å, half at 5.39 Å, all at 5.42 Å, half at 6.36 Å and all at 7.45 Å", "energy_meV_per_magnetic_atom": -4.0}, {"order": "spins opposed in none of the Mo–Mo pairs at 4.74 Å, half at 5.39 Å, all at 5.42 Å, half at 6.36 Å and none at 7.45 Å", "energy_meV_per_magnetic_atom": -4.0}, {"order": "parallel spins", "energy_meV_per_magnetic_atom": 0}]}, "ground_state": {"method": "r²SCAN+U", "program": "dft", "energy_above_hull_meV_per_atom": 0}, "notes_on_the_results": {"notes": ["By their coarse meshes of k-points, the list's energies can be several meV off.", "Another structure of this formula, a measured one (COD 1001448) in space group P2_1/c too but with its atoms arranged differently, lies 6 meV per atom above the crystal.", "Spins are opposed in all of the Mo–Mo pairs at 4.74 Å and in none at 5.39 Å. The spins form alternating (1 1 −1) layers, 2.5 to 3.1 Å apart.", "This is the lowest state found from 14 collinear starts. The list's distances and energies, per Mo, are from rougher runs with fewer k-points, on the structure relaxed from parallel spins. With the full k-points, and relaxed only where that promised a gain, this state lies 4.3 meV per Mo below parallel spins. Relaxing this order promised next to no gain, so its structure is the one to which the parallel start relaxed. The list leaves out further states, from −3.3 up.", "The electrons with a U may settle in several states, and this is the lowest that a search found in this cell."]}}